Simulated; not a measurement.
{"title": "Selective deposition: binding and first reactions of Mo(CO)₆ [hexacarbonylmolybdenum] on AlN(0001), with NH₂ on three in four of the top Al atoms and NH₃ on the rest", "notation": "A star marks what is bound to the surface. CO is carbonyl.", "series": [{"series": "Selective deposition: Mo(CO)₆ [hexacarbonylmolybdenum] on each surface", "what_changes": "the surface"}, {"series": "Selective deposition: each precursor on AlN(0001), with NH₂ on three in four of the top Al atoms and NH₃ on the rest", "what_changes": "the precursor"}], "method": {"slab": "The slab was cut from the bulk crystal, with 4 bilayers, and H on three in four of the back's N atoms, which fills its bands. The lowest 2 bilayers and those H are held. The best arrangements from annealing with the learned potential PET-MAD-S were at most 0.01 eV lower in DFT. For this record DFT relaxed all but the 57 held atoms of the slab's 144 (Al₄₈N₆₀H₃₆), in a periodic cell of 10.75 by 10.75 Å at 120° (1.00 nm²) that is 32.5 Å high.", "dft": "Plane-wave PAW DFT, with a cutoff of 540 eV (around which the plane waves fade out), the Γ point alone, Gaussian smearing of 0.01 eV and a dipole correction. Each gas is one molecule in a box, at the same cutoff. Structures were converged on r²SCAN+rVV10's own forces, to 0.03 eV/Å unless a doubt says otherwise, by our optimiser, in which a learned potential only chooses the next point. Each energy is then a single point with a search for lower electronic states, magnetic ones included. The values in HSE06-D3(BJ), optB88-vdW, rev-vdW-DF2 and ωB97M-V are such single points on r²SCAN+rVV10's structures, and not those methods' own minima or saddles.", "search_for_poses": "Poses of the whole molecule were proposed by the learned potential PET-MAD-S 1.6.0 and another learned potential, from 240 starts and by brief heating. DFT relaxed 6 of the lowest. The bound state is the lowest that stayed whole, of those and of the reactions' own starts, and a lower one may exist.", "search_for_reactions": "The sorts of reaction were chosen by rule, from the molecule's groups and the face's sites. Each was searched with the potential PET-MAD (PET-MAD-S 1.6, learned from r²SCAN without spin), with D3(BJ) added, from many docked starts at a few sites of each kind and from the lowest poses, by climbing from half-made bonds and by driving them. A second search with a learned potential proposed further paths. DFT followed the likeliest paths of the likeliest sorts, going by their tops and by how firmly their products are held. A product is its own path's, and a lower one may lie at another site. A saddle has a negative curvature in DFT, and was followed down on both sides. No barrier was searched for between the gas, the bound state and a path's own start. A lower path, or another reaction altogether, may exist.", "warnings": "The optimiser's points go through the program's interface for dynamics, which can warn of a trajectory's energy whenever the search jumps to an unrelated structure. A real change of electronic state at a given structure shows against its single point, and is then listed as a doubt.", "states": "All of these are r²SCAN+rVV10's, unless a key names another method. An atom's number is its place in the cell, and a bonded neighbour is any atom within about 1.3 times the sum of the covalent radii, which at a saddle can be a mere contact. Energies count from the surface before the step, with any arriving gas far away. An imaginary wavenumber is from DFT's curvature along a direction that the optimiser's model gave, so its size is a lower limit. A slab's gap and edges are those of the whole thin slab at its k-points, surface states and underside included, so they aren't the material's own. Where a molecule has no bound empty level, its LUMO is a state of its box. The dipole is the whole cell's, and is positive where its positive end is on top. Lists of vibrations hold the other atoms still, and so can give a smaller imaginary one. Positions are those of the molecule and the atoms that hold it, with the vacuum along +z."}, "known_errors": ["This method's transition states missed our check against measurements: r²SCAN+rVV10 put 18 of 19, mostly of small molecules on silicon and metals, lower against the gas than experiments do, and was off by 0.38 eV on average (76% of their mean size, or 3.7 decades in a rate at 250 °C), and rev-vdW-DF2 by 0.30 eV (59%). A second check judged r²SCAN+rVV10's mean errors by pass marks that we fixed beforehand. Its measurements are mostly of small molecules, and its desorptions mostly of weakly bound ones, near 200 K. The 55 free-energy barriers to desorption from metals were 22% off, mostly too high, which passes, but is no better than guessing one value for all (rev-vdW-DF2 was 30% off, mostly too low, and misses). Without Au and Ag r²SCAN+rVV10's error is 32%, which would miss. The 31 on bare oxides and graphite were 18% off, which passes (rev-vdW-DF2 was 29% off, and misses). The 20 prefactors of desorption were 1.5 decades off, mostly too high, which only just passes, but is no better than guessing one value for all. The 16 free-energy barriers to a first reaction on metals were 26% off, mostly too low, which misses (rev-vdW-DF2 was 26% off, mostly too low, and misses). The 14 free-energy barriers to a layer's decomposition on metals were 51% off, mostly too high, which misses, and is no better than guessing one value for all (rev-vdW-DF2 was 50% off, and misses). The worst was four times too high, in a perfect layer that left its fragments no free site, and 3 more layers gave no value. The 10 chances that a precursor reacts at a collision were 4.2 decades off, too high in 8, which misses, and is no better than guessing one value for all (rev-vdW-DF2 was 4.0 decades off, too high in 8, and misses). About half of those references are our estimates from the dose that saturates a face, whereas the calculation is for its best site. The 12 chances that H₂ or CH₄ reacts at a collision with a metal were 1.6 decades off, too high in 12, which passes (rev-vdW-DF2 was 1.0 decades off, too high in 10, and passes). The 43 full layers' densities were 27% off, which misses. On metals the outcome was right for 42 of 43 molecules that react on heating, and 18 of 27 that leave whole, which misses. Another 5 of its slowest cases hadn't ended. No rate was checked for a precursor of Mo, Ru or Hf, on a native oxide, or for any precursor on a layer.", "In r²SCAN+rVV10, 39 bound states moved by 0.02 eV on average (1% of the binding), and by 0.2 eV at most. The tops of 34 fastest reactions moved by 0.11 eV (11% of the barrier): four were lower by 0.1 to 0.5 eV, and three were higher, the worst by 0.8 and 1.2 eV. Once a slower reaction's top fell by 0.5 eV, which made it the fastest. Both searches share their potentials and their rules for sites, so they can miss the same path.", "Outside the rates, energies are electronic ones, extrapolated to no smearing, with no zero-point, thermal or entropy terms and no spin–orbit coupling. They hold for this slab and coverage, and the slab's size wasn't varied for this case.", "The face is one ideal slab, without steps, defects or impurities other than any that its description names, and it carries one such molecule in each cell.", "These are calculated steps on ideal slabs, and no forecast of whether or where a film grows, even where the methods agree. A rule that we built on such steps called 22 of 50 published cases of selective deposition rightly (44%), where always saying “no selectivity” gets 25."], "doubts": ["Some of these results are doubtful; see the notes after them."], "binding": {"value": {"quantity": "adsorption energy, which is negative where it binds. With its sign turned it's the barrier to desorption, if none lies in the way of adsorption", "eV": {"r²SCAN+rVV10": -0.46, "HSE06-D3(BJ)": -0.48, "optB88-vdW": -0.53, "rev-vdW-DF2": -0.35, "ωB97M-V": -0.51}, "agreement": "The slab's 5 methods with dispersion agree on the sign, and span 0.18 eV, or 39% of r²SCAN+rVV10's value."}, "relaxed_poses_above_the_lowest_in_r²SCAN+rVV10_eV": "0.00, 0.02, 0.02, 0.03, 0.05 (it reacted), 0.13 (it reacted). These are the relaxations' own energies, before any search for a lower magnetic state.", "held_by": "no bond or hydrogen bond, going by distances", "shortest_distances_Å": {"its O to the face's H": 2.59}, "states": {"the surface alone": {"bonded_neighbours_Å": {"H111": "N110 1.02", "H124": "N122 1.04"}, "bader_charges_e": {"H111": 0.38, "H124": 0.47}, "gap_eV": {"r²SCAN+rVV10": 2.89, "HSE06-D3(BJ)": 3.47}, "band_edges_from_the_vacuum_eV": {"r²SCAN+rVV10": {"highest_filled": -5.23, "lowest_empty": -2.34}, "HSE06-D3(BJ)": {"highest_filled": -5.87, "lowest_empty": -2.4}}, "dipole_e_Å": -0.85}, "the free molecule": {"bonded_neighbours_Å": {"Mo145": "C154 2.05, C146 2.05, C152 2.05, C150 2.05, C148 2.05, C156 2.05", "O153": "C152 1.14"}, "bader_charges_e": {"Mo145": 1.45, "O153": -1.18}, "homo_lumo_gap_eV": {"r²SCAN+rVV10": 3.91, "HSE06-D3(BJ)": 4.64}}, "the bound molecule": {"bonded_neighbours_Å": {"H111": "N110 1.01", "H124": "N122 1.02", "Mo145": "C152 2.05, C148 2.05, C146 2.05, C150 2.06, C156 2.06, C154 2.06", "O153": "C152 1.14"}, "bader_charges_e": {"H111": 0.36, "H124": 0.43, "Mo145": 1.45, "O153": -1.19, "sum over the atoms from the gas": -0.03}, "gap_eV": {"r²SCAN+rVV10": 2.67, "HSE06-D3(BJ)": 3.4}, "dipole_e_Å": -0.98}}, "vibrations": {"method": "r²SCAN+rVV10, harmonic, with imaginary wavenumbers written as negative", "moving_atoms": "C6MoO6", "zero_point_energy_less_the_reactants_eV": 0.01, "wavenumbers_per_cm": [2162, 2065, 2064, 2054, 2032, 2023, 621, 618, 617, 528, 527, 525, 485, 484, 484, 423, 409, 406, 391, 389, 389, 342, 340, 339, 99, 94, 92, 80, 79, 75, 63, 62, 56, 32, 29, 28, 18, 13, 12]}, "positions_Å": "N110 4.53 -1.70 16.94; H111 4.97 -0.97 17.48; N122 4.54 1.66 16.91; H124 3.70 1.24 17.31; Mo145 6.24 -1.53 21.46; C146 6.50 0.14 22.63; O147 6.65 1.07 23.28; C148 4.68 -2.12 22.66; O149 3.81 -2.45 23.32; C150 7.53 -2.58 22.66; O151 8.24 -3.17 23.33; C152 4.91 -0.48 20.30; O153 4.14 0.10 19.68; C154 7.84 -0.95 20.31; O155 8.76 -0.62 19.72; C156 5.96 -3.22 20.32; O157 5.80 -4.18 19.72"}, "reactions": [{"sort": "loss of its CO to the gas", "equation": "Mo(CO)₆ → Mo(CO)₅* + CO", "reacting_bonds": {"where_the_path's_search_began": "at an NH₂ bonded to one Al", "bonds_to_form": ["Mo145–N113"], "bonds_to_break": ["Mo145–C148"]}, "outcome": "One saddle was found on the path.", "values": [{"quantity": "barrier, from the bound molecule to the highest saddle", "eV": {"r²SCAN+rVV10": 1.41, "HSE06-D3(BJ)": 1.37, "optB88-vdW": 1.35, "rev-vdW-DF2": 1.43, "ωB97M-V": 1.35}, "agreement": "The slab's 5 methods with dispersion span 0.08 eV, or 6% of r²SCAN+rVV10's value."}, {"quantity": "energy of the highest saddle, from the reactants apart", "eV": {"r²SCAN+rVV10": 0.95, "HSE06-D3(BJ)": 0.89, "optB88-vdW": 0.81, "rev-vdW-DF2": 1.09, "ωB97M-V": 0.84}, "agreement": "The slab's 5 methods with dispersion agree on the sign, and span 0.28 eV, or 29% of r²SCAN+rVV10's value."}, {"quantity": "reaction energy with all the products on the surface, from the reactants apart", "eV": {"r²SCAN+rVV10": 0.12, "HSE06-D3(BJ)": -0.01, "optB88-vdW": 0.0, "rev-vdW-DF2": 0.28, "ωB97M-V": -0.06}, "agreement": "The slab's 5 methods with dispersion disagree on the sign, and span 0.34 eV, or 283% of r²SCAN+rVV10's value."}, {"quantity": "reaction energy with the by-product in the gas, from the reactants apart", "eV": {"r²SCAN+rVV10": 0.31, "HSE06-D3(BJ)": 0.19, "optB88-vdW": 0.24, "rev-vdW-DF2": 0.46, "ωB97M-V": 0.14}, "agreement": "The slab's 5 methods with dispersion agree on the sign, and span 0.32 eV, or 103% of r²SCAN+rVV10's value."}, {"quantity": "desorption energy of the by-product, which includes the surface's relaxation afterwards, with no barrier searched for", "eV": {"r²SCAN+rVV10": 0.19, "HSE06-D3(BJ)": 0.21, "optB88-vdW": 0.25, "rev-vdW-DF2": 0.18, "ωB97M-V": 0.2}, "agreement": "The slab's 5 methods with dispersion agree on the sign, and span 0.07 eV, or 37% of r²SCAN+rVV10's value."}], "states": [{"state": "the path's start", "is": "a minimum", "energy_eV": -0.43, "lengths_Å": {"Mo145–N113": 4.79, "Mo145–C148": 2.06}, "bonded_neighbours_Å": {"N113": "H114 1.01, H115 1.02, Al87 1.87", "Mo145": "C146 2.05, C152 2.05, C154 2.05, C150 2.06, C156 2.06, C148 2.06", "C148": "O149 1.14, Mo145 2.06"}, "bader_charges_e": {"N113": -1.53, "Mo145": 1.45, "C148": 0.94, "sum over the atoms from the gas": -0.03}, "gap_eV": {"r²SCAN+rVV10": 2.57, "HSE06-D3(BJ)": 3.47}, "dipole_e_Å": -0.88}, {"state": "the saddle", "is": "a saddle", "energy_eV": 0.95, "lengths_Å": {"Mo145–N113": 3.4, "Mo145–C148": 3.16}, "angles_deg": {"C148–Mo145–N113": 62}, "imaginary_wavenumber_per_cm": 74, "bonded_neighbours_Å": {"N113": "H114 1.02, H115 1.02, Al87 1.91", "Mo145": "C154 1.93, C152 2.03, C156 2.04, C150 2.05, C146 2.06", "C148": "O149 1.13"}, "bader_charges_e": {"N113": -1.54, "Mo145": 1.4, "C148": 1.15}, "gap_eV": {"r²SCAN+rVV10": 2.36, "HSE06-D3(BJ)": 3.2}, "dipole_e_Å": -1.44}, {"state": "the path's end", "is": "a minimum", "energy_eV": 0.12, "lengths_Å": {"Mo145–N113": 2.51, "Mo145–C148": 4.82}, "bonded_neighbours_Å": {"N113": "H114 1.02, H115 1.03, Al87 1.94, Mo145 2.51", "Mo145": "C154 1.96, C152 2.03, C156 2.04, C146 2.05, C150 2.06, N113 2.51", "C148": "O149 1.12"}, "bader_charges_e": {"N113": -1.56, "Mo145": 1.43, "C148": 1.2}, "gap_eV": {"r²SCAN+rVV10": 2.57, "HSE06-D3(BJ)": 2.86}, "dipole_e_Å": -1.64}, {"state": "the surface after the step", "is": "a minimum", "lengths_Å": {"Mo145–N113": 2.52}, "bonded_neighbours_Å": {"N113": "H114 1.02, H115 1.03, Al87 1.94, Mo145 2.52", "Mo145": "C154 1.96, C152 2.03, C156 2.04, C146 2.05, C150 2.06, N113 2.52"}, "bader_charges_e": {"N113": -1.56, "Mo145": 1.42}, "gap_eV": {"r²SCAN+rVV10": 2.51, "HSE06-D3(BJ)": 2.8}, "band_edges_from_the_vacuum_eV": {"r²SCAN+rVV10": {"highest_filled": -6.35, "lowest_empty": -3.84}, "HSE06-D3(BJ)": {"highest_filled": -6.71, "lowest_empty": -3.91}}, "dipole_e_Å": -1.68}, {"state": "the leaving gas", "is": "a molecule of CO", "bonded_neighbours_Å": {"C148": "O149 1.13"}, "bader_charges_e": {"C148": 1.21}, "homo_lumo_gap_eV": {"r²SCAN+rVV10": 7.82, "HSE06-D3(BJ)": 9.19}}], "vibrations_at_its_top": {"method": "r²SCAN+rVV10, harmonic, with imaginary wavenumbers written as negative", "moving_atoms": "C6MoO6", "zero_point_energy_less_the_reactants_eV": -0.03, "wavenumbers_per_cm": [2142, 2118, 2043, 2005, 2003, 1981, 644, 610, 607, 566, 552, 543, 505, 487, 422, 412, 394, 385, 383, 365, 345, 273, 154, 123, 109, 102, 84, 83, 77, 74, 68, 61, 49, 38, 28, 25, 22, 13, -72]}, "positions_Å": {"the saddle": "Al87 1.81 0.01 15.09; N113 1.86 0.04 17.00; H114 1.75 -0.90 17.36; H115 0.98 0.50 17.27; Mo145 2.56 0.40 20.30; C146 0.60 0.77 20.82; O147 -0.47 1.01 21.14; C148 0.58 -1.92 19.45; O149 0.06 -2.76 19.98; C150 2.63 -1.42 21.26; O151 2.77 -2.35 21.90; C152 2.77 2.35 19.76; O153 2.99 3.47 19.66; C154 3.11 1.08 22.02; O155 3.44 1.49 23.05; C156 4.53 0.12 19.87; O157 5.66 0.01 19.74", "the surface after the step": "Al87 1.81 0.01 15.09; N113 1.76 -0.02 17.03; H114 1.58 -1.01 17.19; H115 0.83 0.42 17.14; Mo145 2.09 0.18 19.52; C146 0.15 0.79 19.77; O147 -0.91 1.14 20.06; C150 1.51 -1.77 19.80; O151 1.20 -2.83 20.13; C152 2.69 2.12 19.60; O153 3.06 3.20 19.77; C154 2.19 0.25 21.48; O155 2.25 0.29 22.62; C156 4.06 -0.34 19.62; O157 5.16 -0.58 19.82"}}], "rates": {"about": "Rates are by transition-state theory, from each named method's energies on r²SCAN+rVV10's structures, with a value for each temperature. The spread is the range of the methods' logarithms. rev-vdW-DF2 and optB88-vdW are close kin, so their agreement shows little. Gases are ideal, with their translation, rigid rotation, symmetry number and spin. Calculated vibrations are r²SCAN+rVV10's harmonic ones, of the whole molecule and of the surface's light atoms that it engages. A small imaginary one counts as real, and any under 50 cm⁻¹ is raised to that. Every site is taken to cover 0.2 nm², to match the calculated one, to ignore its neighbours and to trap each molecule that strikes it while it's empty. Desorption follows from that by detailed balance. “At once” marks a constant over kT/h, about 10¹³ s⁻¹, where this theory fails and no spread is given. A reaction's rate is how fast an unreacted site is converted for good, if that were its only reaction. A product can fall back until its by-product leaves, or until a further step uses it up, which is assumed to take a second. Only the time that a site spends unreacted is counted, so a rate can exceed that step's. The rate includes the wait for a molecule, so it can't exceed the collisions, and methods that all reach that limit may still differ on the barrier. Tunnelling, other conformers and a weakly bound molecule's free gliding are left out, so the spread isn't the whole error. These are single steps on an ideal face, and not rates of growth.", "celsius": [150, 250, 350, 450], "gas_pressure_Pa": 10, "log10_collisions_with_a_site_per_second": [4.2, 4.2, 4.1, 4.1], "the_whole_molecule": {"vibrations": "calculated", "entropy_of_adsorption_J_per_mol_K_at_250_C_and_1_bar": -165, "desorption": {"log10_rate_constant_per_second": {"r²SCAN+rVV10": [12.4, "at once", "at once", "at once"], "rev-vdW-DF2": ["at once", "at once", "at once", "at once"], "optB88-vdW": [11.5, 12.5, "at once", "at once"], "HSE06-D3(BJ)": [12.2, "at once", "at once", "at once"], "ωB97M-V": [11.8, 12.7, "at once", "at once"]}}, "log10_share_of_sites_taken_if_it_did_not_react": {"r²SCAN+rVV10": [-8.2, -9.1, -9.6, -10.0], "rev-vdW-DF2": [-9.5, -10.1, -10.5, -10.8], "optB88-vdW": [-7.3, -8.4, -9.0, -9.5], "HSE06-D3(BJ)": [-8.0, -8.9, -9.5, -9.9], "ωB97M-V": [-7.6, -8.6, -9.2, -9.7], "spread": [2.2, 1.7, 1.5, 1.3]}}, "reactions": [{"equation": "Mo(CO)₆ → Mo(CO)₅* + CO", "vibrations": "calculated", "over_its_transition_state_from_the_bound_molecule": {"log10_prefactor_per_second_at_250_C": 13.1, "arrhenius_activation_energy_eV_at_250_C": {"r²SCAN+rVV10": 1.4, "rev-vdW-DF2": 1.42, "optB88-vdW": 1.33, "HSE06-D3(BJ)": 1.36, "ωB97M-V": 1.34}, "log10_rate_constant_per_second": {"r²SCAN+rVV10": [-3.5, -0.3, 1.8, 3.4], "rev-vdW-DF2": [-3.8, -0.5, 1.6, 3.2], "optB88-vdW": [-2.8, 0.3, 2.3, 3.8], "HSE06-D3(BJ)": [-3.0, 0.1, 2.2, 3.7], "ωB97M-V": [-2.8, 0.3, 2.3, 3.8], "spread": [1.0, 0.8, 0.7, 0.6]}}, "log10_reverse_rate_constant_per_second": {"r²SCAN+rVV10": [2.1, 4.0, 5.3, 6.2], "rev-vdW-DF2": [2.5, 4.3, 5.6, 6.5], "optB88-vdW": [2.3, 4.2, 5.5, 6.4], "HSE06-D3(BJ)": [1.3, 3.3, 4.7, 5.8], "ωB97M-V": [1.3, 3.3, 4.7, 5.8], "spread": [1.2, 1.0, 0.9, 0.7]}, "desorption_of_its_by_product": {"log10_prefactor_per_second_at_250_C": 13.7, "arrhenius_activation_energy_eV_at_250_C": {"r²SCAN+rVV10": 0.1, "rev-vdW-DF2": 0.09, "optB88-vdW": 0.16, "HSE06-D3(BJ)": 0.12, "ωB97M-V": 0.11}, "log10_rate_constant_per_second": {"r²SCAN+rVV10": [12.5, 12.7, 12.9, 13.0], "rev-vdW-DF2": [12.6, 12.9, 13.0, 13.1], "optB88-vdW": [11.8, 12.2, 12.4, 12.6], "HSE06-D3(BJ)": [12.3, 12.6, 12.8, 12.9], "ωB97M-V": [12.4, 12.7, 12.8, 12.9], "spread": [0.8, 0.7, 0.6, 0.5]}}, "log10_chance_that_a_colliding_molecule_reacts_before_it_leaves": {"r²SCAN+rVV10": [-15.9, -13.6, -11.9, -10.7], "rev-vdW-DF2": [-17.5, -14.8, -13.0, -11.6], "optB88-vdW": [-14.3, -12.2, -10.8, -9.7], "HSE06-D3(BJ)": [-15.2, -13.0, -11.4, -10.3], "ωB97M-V": [-14.6, -12.5, -11.0, -9.9], "spread": [3.2, 2.6, 2.2, 1.9]}, "log10_rate_per_site_per_second": {"r²SCAN+rVV10": [-11.7, -9.4, -7.8, -6.6], "rev-vdW-DF2": [-13.3, -10.7, -8.9, -7.6], "optB88-vdW": [-10.1, -8.1, -6.7, -5.7], "HSE06-D3(BJ)": [-11.0, -8.8, -7.3, -6.2], "ωB97M-V": [-10.4, -8.3, -6.9, -5.9], "spread": [3.2, 2.6, 2.2, 1.9]}}]}, "notes_on_the_results": {"doubts": ["The slab is undoped, so the field of the crystal's spontaneous polarisation isn't screened by carriers. Its lowest empty level lies at its back, which narrows its gap and can take an adsorbate's electron."]}, "run_times": ["placing of the adsorbate's starts, by geometry alone: 4 s on 4 vCPUs (AMD EPYC).", "relaxations with a learned potential, and not DFT, 2 runs (157 atoms): 2 to 56 s each on one shared H100.", "anneals by molecular dynamics, and relaxations with a learned potential, and not DFT, 2 runs (155 to 157 atoms): 32 to 59 s each on one shared H100.", "search for poses with the learned potential PET-MAD-S 1.6.0 and D3 (157 atoms): 2,653 s on 16 vCPUs (AMD EPYC).", "r²SCAN+rVV10 relaxation, with the learned potential PET-MAD choosing the steps, 11 runs (144 to 157 atoms): 36 to 288 s each on 16 vCPUs (AMD EPYC, Intel Xeon).", "r²SCAN+rVV10 single point, with a search for lower electronic states, 9 runs (144 to 157 atoms): 56 to 139 s each on 16 vCPUs (AMD EPYC, Intel Xeon).", "r²SCAN+rVV10 relaxation of a molecule in the DFT code, with the learned potential PET-MAD choosing the steps, 2 runs (2 to 13 atoms): 41 to 85 s each on 8 vCPUs (AMD EPYC, Intel Xeon).", "r²SCAN+rVV10 single point of a molecule in the DFT code, with a search for lower electronic states, 2 runs (2 to 13 atoms): 46 to 76 s each on 8 vCPUs (AMD EPYC, Intel Xeon).", "search for the step's paths with the learned potential PET-MAD and D3(BJ) (157 atoms): 5,534 s on 16 vCPUs (Intel Xeon).", "first guesses at the step's saddles with the learned potential PET-MAD and D3(BJ) (157 atoms): 1,036 s on 16 vCPUs (AMD EPYC).", "searches for saddles and their ends with a learned potential, and not DFT, 3 runs (157 atoms): 22 to 385 s each on one shared H100.", "turning groups about their bonds, with no energies: 4 s on 4 vCPUs (Intel Xeon).", "checks of the proposed structures with the learned potential PET-MAD and D3(BJ) (157 atoms): 428 s on 8 vCPUs (Intel Xeon).", "r²SCAN+rVV10 search for saddles and their ends in the DFT code, with the learned potential PET-MAD choosing the steps (157 atoms): 7,774 s on 16 vCPUs (AMD EPYC).", "rev-vdW-DF2 single point of a molecule in the DFT code, with a search for lower electronic states, 2 runs (2 to 13 atoms): 14 to 25 s each on 8 vCPUs (AMD EPYC, Intel Xeon).", "optB88-vdW single point of a molecule in the DFT code, with a search for lower electronic states, 2 runs (2 to 13 atoms): 15 to 25 s each on 8 vCPUs (AMD EPYC, Intel Xeon).", "HSE06-D3(BJ) single point of a molecule in the DFT code, with a search for lower electronic states (13 atoms): 9 s on one H200.", "ωB97M-V single point of a molecule in the DFT code, with a search for lower electronic states (13 atoms): 17 s on one H200.", "HSE06-D3(BJ) single point of a molecule in the DFT code, with a search for lower electronic states (2 atoms): 10 s on 8 vCPUs (Intel Xeon).", "ωB97M-V single point of a molecule in the DFT code, with a search for lower electronic states (2 atoms): 33 s on 8 vCPUs (Intel Xeon).", "rev-vdW-DF2 single point, with a search for lower electronic states, 2 runs (144 to 157 atoms): 34 to 91 s each on 16 vCPUs (AMD EPYC).", "optB88-vdW single point, with a search for lower electronic states, 2 runs (144 to 157 atoms): 40 to 77 s each on 16 vCPUs (AMD EPYC).", "HSE06-D3(BJ) single point, with a search for lower electronic states, 2 runs (144 to 157 atoms): 11 to 22 s each on one H200.", "ωB97M-V single point, with a search for lower electronic states, 2 runs (144 to 157 atoms): 24 s each on one H200.", "rev-vdW-DF2 single points on 4 structures in the DFT code, with a search for lower electronic states (157 atoms): 242 s on 16 vCPUs (AMD EPYC).", "optB88-vdW single points on 4 structures in the DFT code, with a search for lower electronic states (157 atoms): 243 s on 16 vCPUs (AMD EPYC).", "HSE06-D3(BJ) single points on 4 structures in the DFT code, with a search for lower electronic states (157 atoms): 46 s on one H200.", "ωB97M-V single points on 4 structures in the DFT code, with a search for lower electronic states (157 atoms): 106 s on one H200.", "r²SCAN+rVV10 force constants by finite differences in the DFT code, 6 runs (144 to 157 atoms): 254 to 1,690 s each on 16 vCPUs (AMD EPYC, Intel Xeon).", "r²SCAN+rVV10 force constants by finite differences in the DFT code, 2 runs (2 to 13 atoms): 136 to 432 s each on 8 vCPUs (AMD EPYC, Intel Xeon)."]}